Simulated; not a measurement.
{"formula": "Y(CN2)F", "space_group": "P2_1/m", "property": "point defect", "of": {"defect": "F on N's site", "site_is_one_of": [["N", "2e", 0.1381, 0.25, 0.8803], ["N", "2e", 0.5595, 0.25, 0.7831]]}, "method": {"name": "HSE06 supercell at one k-point, with the atoms held where r²SCAN left them after a search in PBEsol, and corrected for its size", "program": "VASP 6.6.1, with our DFT code for the band gap and the permittivities, and pydefect 0.10.1 for the correction"}, "notes": ["Charges from +2 to 0 were calculated, in a supercell of 80 atoms whose images lie 10.5 Å apart. There, at one mean-value k-point, away from Γ, VASP relaxed eleven defect structures with PBEsol, and then, with r²SCAN, the best at each charge that the defect held. A relaxation stops, often at its first step in the second functional, once it is predicted to gain under 4 meV more in the first or 8 meV in the second, and that gain is counted. One that runs out of steps may have up to 50 meV left. The size correction (after Kumagai and Oba) uses a static permittivity of 8.2 to 13.9 by axis.", "Only the nearest neighbours are listed, so longer bonds may be left out.", "The remaining notes are on the crystal's structure and ground state.", "The gap in r²SCAN is typically 20 to 30% too narrow, by our tests."], "caution": "Some of these results are doubtful; see the notes after them.", "values": {"host_band_gap_eV": 4.56, "stable_charges": [2, 0], "further_charges_may_be_stable": true, "transition_levels": [{"charges": "+2/0", "above_valence_band_eV": 0.98, "below_conduction_band_eV": 3.58}]}, "structure": {"cell": {"a": 5.421, "b": 3.504, "c": 6.452, "beta": 97.38}, "sites": [["Y", "2e", 0.1443, 0.25, 0.2687], ["C", "2e", 0.3517, 0.25, 0.8318], ["N", "2e", 0.1381, 0.25, 0.8803], ["N", "2e", 0.5595, 0.25, 0.7831], ["F", "2e", 0.8346, 0.25, 0.4867]], "relaxed_in": "r²SCAN", "starting_structure": "a calculated one from the Alexandria database"}, "ground_state": {"method": "r²SCAN", "program": "our DFT code", "energy_above_hull_meV_per_atom": 12, "magnetic_order": "none"}, "notes_on_the_results": {"notes": ["VASP then ran HSE06 on three of the defect's structures and on the perfect cell, with the atoms held. Those are the states that were stable in r²SCAN or might become so, and the hybrid hasn't tested any other charge. The valence-band top is the perfect cell's highest level, moved by r²SCAN's step from its k-point to the true top, and the gap of 4.6 eV is HSE06's by our DFT code.", "As the Fermi level rises through the gap, the defect's charge goes from +2 to 0. (+2/0) lies 0.98 eV above the valence-band top and 3.58 eV below the conduction-band bottom. It takes more than one electron at once (negative U), and there the charge +1 lies 0.97 eV higher. No negative state was found to be stable in the gap.", "Counting from the valence-band top, the study from r²SCAN's energies, in the same gap, has (+2/0) at 0.83 eV.", "At a charge of +2, it has 3 Y at 2.26 to 2.45 Å, 1 C at 2.28 Å, 3 N at 2.49 to 2.69 Å and 1 F at 2.67 Å, where N had 1 C at 1.24 Å, 3 Y at 2.44 to 2.50 Å, 1 F at 2.84 Å and 1 N at 2.88 Å, and lies 0.4 Å off the site, and one N atom has moved 1.3 Å towards the defect's site. At a charge of 0, it has 3 Y at 2.29 to 2.40 Å, 1 F at 2.66 Å, 2 N at 2.69 Å and 1 C at 2.71 Å, where N had 1 C at 1.24 Å, 3 Y at 2.44 to 2.50 Å, 1 F at 2.84 Å and 2 N at 2.88 Å, and lies 0.4 Å off the site, and one C atom has moved 1.4 Å away from the defect's site.", "At a charge of 0, HSE06 leaves a force of 0.7 eV/Å, net of any in the perfect cell, on an atom, so that state might gain up to some tenths of an eV by relaxing.", "It didn't settle on every site, so a lower one may have been missed. No run was made at a negative charge, since the search stops where PBEsol shows no level of the defect's own for more electrons, so such a state isn't ruled out.", "HSE06 often makes so wide a gap too narrow, by a few tenths of an eV or, in the widest, by over 2 eV, so levels may lie further from one edge or both than is given, and one just inside the true gap may be missed."], "on_the_method": {"known_error": "This sort of defect wasn't checked systematically, but donors' levels deeper than 0.1 eV were 0.3 eV from measured ones on average, and anion vacancies' 0.5 eV."}}, "run_times": {"this_property": ["Our DFT code, r²SCAN single point (10 atoms, 80 k-points): 6 s on 4 vCPUs (Intel Xeon).", "Our DFT code, HSE06 single point with band energies (10 atoms, 48 k-points, bands at 1 k-point): 19 s on 16 vCPUs (AMD EPYC).", "Our DFT code, r²SCAN single point with band energies (10 atoms, 160 k-points, bands at 4 k-points): 9 s on 4 vCPUs (Intel Xeon).", "Our DFT code, r²SCAN DFPT Γ-point phonons, permittivity and Born charges with their ground state (10 atoms, 80 k-points, further k-points of its own for the field's response): 14 s on 16 vCPUs (AMD EPYC).", "pydefect, finite-size charge corrections, 11 runs: 2 to 3 s each on 4 vCPUs, summing to 28 s.", "Its runs, timed or not, include those on the perfect crystal, and the semilocal search for the defect's structures."]}}